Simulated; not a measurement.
{"formula": "RbTl2InBr4", "space_group": "P2/m", "property": "relaxed structure and formation energy", "method": {"name": "r²SCAN+rVV10", "program": "our DFT code"}, "notes": ["A learned potential took the relaxation's first steps, and DFT finished it. No distortion of lower symmetry was looked for, except any that an order of spins or orbitals brings, so the crystal may be unstable against one.", "The values with spin–orbit coupling rest on a further run, with no atom moved. All the others leave it out. In our tests on six compounds, our DFT code and VASP differed by 0.01 eV per atom on average in the coupling's effect on the formation energy.", "The hull is built from a list of measured and predicted phases of these elements, in the same method. Most of those were relaxed by a learned potential and then loosely by DFT, which in a few left the potential's cell as it was.", "Without spin–orbit coupling, which lowers free atoms of Tl, Pb, Bi and Po, the cohesive energy is too high.", "A label such as Tl1 counts that element's sites, in the structure's order.", "The formation energy is relative to bcc Rb, hcp Tl, fcc In and solid Br₂.", "Our list of phases has no other structure of this formula, so none was compared.", "Without spin–orbit coupling, the gap in r²SCAN+rVV10 of a halide of Tl or Pb is typically about 10% too narrow.", "With spin–orbit coupling a gap in r²SCAN+rVV10 is usually too narrow, so it needn't be nearer the real one than the gap without."], "values": {"formation_energy_eV_per_atom": -1.119, "energy_above_hull_meV_per_atom": 45, "cohesive_energy_eV_per_atom": 2.88, "band_gap_eV": 2.09, "gap_is_direct": true, "least_direct_gap_eV": 2.09, "density_g_per_cm3": 5.24, "volume_Å3_per_atom": 36.76, "magnetic_order": "none", "formation_energy_with_spin_orbit_eV_per_atom": -1.073, "band_gap_with_spin_orbit_eV": 1.93, "least_direct_gap_with_spin_orbit_eV": 1.93, "dimensions_of_bonding": 3, "is_polar": false, "nearest_neighbours_Å": {"Tl–Br": 3.3, "In–Br": 3.31, "Rb–Br": 3.35}, "neighbours": {"Rb": "6 Br at 3.35 Å [RbBr₆ octahedron]", "Tl1": "6 Br at 3.34 Å [TlBr₆ octahedron]", "Tl2": "6 Br at 3.30 Å [TlBr₆ octahedron]", "In": "6 Br (2 at 3.31 and 4 at 3.32 Å) [InBr₆ octahedron]", "Br1": "3 Tl (1 at 3.30 and 2 at 3.34 Å), 2 In at 3.32 Å and 1 Rb at 3.35 Å", "Br2": "3 Tl (2 at 3.30 and 1 at 3.34 Å), 1 In at 3.31 Å and 2 Rb at 3.35 Å"}, "lowest_mixture_of_other_formulas": [{"formula": "TlBr", "space_group": "Pm-3m", "share_of_atoms": 0.5, "formation_energy_eV_per_atom": -0.954, "structure_is_from": "the Materials Project"}, {"formula": "Rb3InBr6", "space_group": "Pnma", "share_of_atoms": 0.417, "formation_energy_eV_per_atom": -1.648, "structure_is_by_analogy": true}, {"formula": "In", "share_of_atoms": 0.083}], "energy_above_that_mixture_meV_per_atom": 45}, "structure": {"cell": {"a": 8.142, "b": 4.704, "c": 8.143, "beta": 109.45}, "sites": [["Rb", "1a", 0, 0, 0], ["Tl", "1f", 0, 0.5, 0.5], ["Tl", "1g", 0.5, 0, 0.5], ["In", "1e", 0.5, 0.5, 0], ["Br", "2m", 0.2532, 0, 0.7496], ["Br", "2n", 0.2549, 0.5, 0.2533]], "relaxed_in": "r²SCAN+rVV10", "before_relaxation": {"source": "a calculated one from the Alexandria database", "space_group": "P2/m", "cell": {"a": 8.323, "b": 4.814, "c": 8.323, "beta": 109.51}, "sites": [["Rb", "1a", 0, 0, 0], ["Tl", "1f", 0, 0.5, 0.5], ["Tl", "1g", 0.5, 0, 0.5], ["In", "1e", 0.5, 0.5, 0], ["Br", "2m", 0.254, 0, 0.7503], ["Br", "2n", 0.2552, 0.5, 0.2533]]}}, "notes_on_the_results": {"notes": ["Through its 6 Br, Tl1 shares edges with 6 Tl and 2 In, and corners with 6 In. Through its 6 Br, Tl2 shares edges with 6 Tl and 4 In. Through its 6 Br, In shares edges with 6 Tl and 2 In, and corners with 6 Tl. That count leaves out Rb.", "No moments survive from a start with parallel spins.", "The band gap is direct, at the zone-boundary point k = (0.5, 0.5, −0.5). The conduction bands are as low at Γ, to within 0.01 eV. Here k is in the reciprocal axes of the conventional cell."], "on_the_method": {"known_error": "On compounds with a large volume per atom in our tests, it missed measured formation enthalpies by 0.06 eV per atom and volumes by 1.7% on average. Its competing phases and elements may have used any of our builds. Put on one zero, their energies agreed within 0.13 meV per atom in nine of ten, but about one magnetic run in fifty ended in another state."}}, "run_times": {"relaxation_and_ground_state": ["The learned potential PET-MAD, first guess at the structure, which DFT may not use (8 atoms): 9 s on 4 vCPUs (AMD EPYC).", "Our DFT code, r²SCAN+rVV10 single point, 2 runs (8 atoms): 4 s (24 k-points) and 9 s (32 k-points, spin-polarised) on 4 vCPUs (AMD EPYC).", "Our DFT code, r²SCAN+rVV10 relaxation (8 atoms, 32 k-points, 6 steps): 10 s on 4 vCPUs (AMD EPYC).", "Our DFT code, r²SCAN+rVV10 relaxation (8 atoms, 120 k-points, 4 steps): 16 s on 16 vCPUs (Intel Xeon).", "Our DFT code, r²SCAN+rVV10 single point with band energies (8 atoms, 32 k-points, bands at 96 k-points): 7 s on 16 vCPUs (Intel Xeon).", "Our DFT code, r²SCAN+rVV10 single point with band energies, 2 runs (8 atoms, 32 k-points): 5 s (bands at 11 k-points) and 6 s (bands at 23 k-points) on 4 vCPUs (AMD EPYC).", "Our DFT code, r²SCAN+rVV10+SOC single point with band energies, 2 runs (8 atoms, 24 k-points): 5 s (bands at 10 k-points) and 10 s (with a search for the band edges over many further k-points) on 16 vCPUs.", "Together these used 13 vCPU-minutes."]}}